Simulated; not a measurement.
{"formula": "Na3Fe3(PO4)4", "space_group": "C2/c", "property": "effective masses", "method": {"name": "r²SCAN+U without spin–orbit coupling or phonons, as the bare bands' conductivity masses, averaged over each edge's carriers at 300 K", "program": "The DFT code and BoltzTraP2 26.3.1"}, "notes": ["A carrier's mass is the harmonic mean over directions.", "The distance to the next band is the least at one k-point, among the states within 0.1 eV of the edge.", "The masses are averaged over magnetic domains.", "The moments are held in their order, which a real crystal may have lost at 300 K. Another order, even of nearly the same energy, can halve or double a heavy mass.", "Values are capped at 50 mₑ. A heavier mass is only rough, and the interpolation's noise can make it far too light.", "These masses can depend strongly on the U, and with the same U two codes differed by a quarter in one of our tests. Real carriers in such a crystal may hop as small polarons, which are left out.", "The remaining notes are on the crystal's structure and ground state.", "A non-collinear magnetic order, of which none was calculated, may be lower.", "In our tests on oxides, the gap in r²SCAN with a U missed measured ones by 0.5 eV on average, and was about as often too wide as too narrow.", "r²SCAN+U can choose the wrong magnetic order, or give one to a crystal that really has none."], "caution": "Some of these results are doubtful; see the notes after them.", "values": {"electron_mass_mₑ": "over 50", "electron_masses_by_direction_mₑ": {"along c": "over 50", "along b": "over 50", "normal to the bc plane": "over 50"}, "electron_density_of_states_mass_mₑ": 24, "effective_density_of_conduction_states_at_300_K_per_cm3": 3e+21, "distance_to_the_next_conduction_band_of_its_spin_eV": 0.0, "hole_mass_mₑ": 48, "hole_masses_by_direction_mₑ": {"at 10° from the normal to the bc plane": 30, "at 10° from c": 50, "along b": "over 50"}, "hole_density_of_states_mass_mₑ": 13, "effective_density_of_valence_states_at_300_K_per_cm3": 1.1e+21, "distance_to_the_next_valence_band_of_its_spin_eV": 0.01}, "structure": {"cell": {"a": 19.561, "b": 6.408, "c": 10.613, "beta": 91.73}, "sites": [["Na", "4e", 0, 0.6276, 0.25], ["Na", "8f", 0.0829, 0.1375, 0.471], ["Fe", "4c", 0.25, 0.25, 0], ["Fe", "8f", 0.156, 0.4754, 0.2479], ["P", "8f", 0.0867, 0.3399, 0.9905], ["P", "8f", 0.2019, 0.0214, 0.7425], ["O", "8f", 0.0249, 0.2088, 0.9581], ["O", "8f", 0.0832, 0.4549, 0.1187], ["O", "8f", 0.0948, 0.4881, 0.3878], ["O", "8f", 0.1513, 0.2008, 0.9934], ["O", "8f", 0.1577, 0.2116, 0.7136], ["O", "8f", 0.1574, 0.1644, 0.2744], ["O", "8f", 0.2436, 0.4433, 0.1467], ["O", "8f", 0.2463, 0.4805, 0.8647]], "relaxed_in": "r²SCAN+U (U = 2.5 eV on Fe)", "starting_structure": "a measured one from the Crystallography Open Database"}, "ground_state": {"method": "r²SCAN+U", "program": "dft", "energy_above_hull_meV_per_atom": 0, "magnetic_order": "antiferromagnetic"}, "notes_on_the_results": {"notes": ["Electrons: 110 mₑ along c, 290 along b and 2000 normal to the bc plane, with a harmonic mean of 220. Their density-of-states mass, with all bands and valleys, is 24.2 mₑ. At the edge's own wavevector, the next band of its spin lies 0.02 eV higher. Among the states within 0.1 eV of the edge, that vertical distance falls to zero.", "Holes: 30.4 mₑ at 10° from the normal to the bc plane, 49.7 at 10° from c and 110 along b, with a harmonic mean of 48.5. Their density-of-states mass, with all bands and valleys, is 12.5 mₑ. At the edge's own wavevector, the next band of its spin lies 0.05 eV lower. Among the states within 0.1 eV of the edge, that vertical distance falls to about 0.01 eV.", "The magnetic cell is twice as large as the crystal's primitive cell. That folds the bands, so the next band can be the same one, brought from another wavevector.", "A check of the slopes at some points suggests that the interpolation makes the holes about 11% too heavy."], "on_the_method": {"known_error": "We have no test on magnets or on bands as narrow as its electrons' and holes', whose masses depend strongly on the functional and the U, and whose real carriers often hop as small polarons."}}, "run_times": {"this_property": ["r²SCAN+U single point with band energies, 9 runs (104 atoms, 36 k-points, spin-polarised): from 2.9 min (bands at 1 k-point) to 17 min (bands at 108 k-points) on 16 vCPUs (AMD EPYC), summing to 1.7 h.", "BoltzTraP2, band interpolation and Boltzmann transport (104 atoms, 70 bands, 70 irreducible k-points): 7 s on 4 vCPUs (AMD EPYC).", "Together these used 27 vCPU-hours."]}}